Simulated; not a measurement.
{"material": "amorphous SiO₂/largely crystalline HfO₂ with an oxide layer of 75% Ce and 25% Al", "family": "dipole layers between amorphous silica and largely crystalline hafnia", "design": {"dopant": "Al", "codopant": "Ce", "share": 75}, "added_cations_1e14_per_cm2": {"Al": 1.81, "Ce": 5.44}, "method": "Learned potentials made this structure. NEP89 quenched the two films, and PET-MAD relaxed them, and then, with every mass set to 25 u, melted the middle of the stack at 5000 K, held it at 3200 K for 4.5 ps, cooled it to 1400 K in 9 ps and then to 100 K, and relaxed it. r²SCAN at 500 eV (PAW, Γ point, dipole correction) then relaxed it for up to 12 steps, towards 0.12 eV/Å. Atoms tagged 0 stayed where the potentials put them, and those tagged 2 moved as one body. The undoped stacks' and crystalline oxides' values were calculated beforehand in the DFT code, with the same PAW files. A threshold shift is the vacuum step of a blank, which is the same stack with a layer of HfO₂, less this stack's.", "check_against_measurements": "This method missed its check: for six elements, differences between mean shifts were 0.32 V off, where 0.25 was allowed and predicting no change gives 0.44. That supports a large change's direction, and not its size. The other quantities are unchecked. Measured with Al alone, in other stacks: +40 mV for each 10¹⁴/cm² (Suarez-Segovia et al., IEEE Electron Device Letters), and +0.12 V for 0.56 nm of its oxide (Zheng et al., IEEE Transactions on Electron Devices, 2022). No measured shift was compared for Ce.", "limits": "There is no silicon channel, gate metal or fixed charge, and the layer was put at the interface by hand. The potentials have no explicit long-range electrostatics. PET-MAD's energies favour large dipoles more than r²SCAN's do, so it probably exaggerates differences between layers. The slab's free faces can set its gap. The melt's height is fixed by an assumed volume for each oxide, which the added thickness mostly repeats.", "note": "This is one small glass. Its step scatters from glass to glass by 0.6 to 1.2 V, depending on the layer, so only the mean of many is a prediction. A state's shares are as the DFT code divides it among the atoms, and another division would give other shares.", "zero_of_the_shifts": "The blank only adds HfO₂ to HfO₂, which should shift nothing, yet its vacuum step lies 0.26 ± 0.05 V from that of the stack with no layer, for an unknown cause. So the zero of these shifts is unsure by about that much, and those from the blank were mostly more negative than the measured ones.", "threshold_shift_of_all_cells_V": {"mean": -0.369, "standard_error": 0.062, "cells": 121, "mean_from_the_stack_with_no_layer": -0.102}, "r2SCAN": {"vacuum_step_hafnia_less_silica_eV": -1.829, "slab_gap_eV": 1.438, "highest_filled_state_shares": {"O": 0.92, "Si": 0.03, "Hf": 0.0, "Ce": 0.03, "Al": 0.01}, "lowest_empty_state_shares": {"O": 0.05, "Si": 0.0, "Hf": 0.0, "Ce": 0.95, "Al": 0.0}, "threshold_shift_V": 0.189, "largest_force_left_eV_per_angstrom": 0.109, "dopants": {"Al": {"effective_coordination_number": 4.12, "oxygen_bond_angstrom": 1.799, "share_of_its_oxygens_on_Si": 0.5, "share_of_its_oxygens_on_Hf": 0.38}, "Ce": {"effective_coordination_number": 5.42, "oxygen_bond_angstrom": 2.234, "share_of_its_oxygens_on_Si": 0.41, "share_of_its_oxygens_on_Hf": 0.59}}, "Si_O_Si_bridges": 40, "oxygens_on_one_Si": 16, "O_O_bonds": 0}, "HSE06_on_that_structure": {"vacuum_step_hafnia_less_silica_eV": -1.964, "slab_gap_eV": 2.969}, "structure_from_the_learned_potentials": {"cell_angstrom": [10.5, 10.5, 29.0], "elements": "O O Si O Si O Si O O O O Si O Si O O Si O O O O O O Si O O O O Si O O O Si Si Si O O Si O O Si O Si O O Si Si O O Si O Si Si O Si Si O O O O O O O O O O O Si O O Si Si O O Hf Hf O O O Hf Hf O O O O Hf Hf O Hf O Hf Hf O O O O O O O Hf Hf O O O O O O O O O Hf Hf O O O Hf Hf O O Hf O Hf O O O O Hf O Hf Hf O Hf Hf O O O O O Hf O Hf O O O Ce O O Al Ce O Ce Al O O O O O O O O O Ce Ce O O Ce O", "tags": "00001100111011010101000000110000100001011011001110101111010001100100101011122122111212212221211121221111211112211212122221222111222112221212122111111111111111111111111", "positions_angstrom": [[2.664, 7.051, 7.387], [5.564, 3.476, 7.858], [6.219, 0.589, 6.888], [2.446, 10.055, 8.798], [4.906, 2.342, 11.221], [5.931, 1.68, 10.172], [6.163, 3.412, 6.358], [1.375, 8.033, 5.354], [9.745, 0.439, 12.332], [6.834, 6.631, 10.036], [0.084, 8.254, 11.921], [8.824, 4.387, 7.176], [5.313, 6.486, 12.324], [7.607, 5.113, 15.989], [7.292, 1.156, 8.0], [0.776, 5.644, 11.309], [5.41, 6.345, 5.864], [3.928, 7.091, 9.766], [6.736, 7.254, 5.555], [0.183, 10.077, 10.057], [0.376, 8.959, 7.606], [8.032, 5.595, 7.856], [9.531, 3.603, 8.416], [0.558, 3.048, 8.438], [3.46, 4.846, 8.437], [6.916, 9.828, 6.154], [8.176, 2.343, 13.286], [8.47, 1.772, 10.458], [0.179, 8.973, 6.007], [4.008, 6.889, 5.17], [3.392, 2.081, 8.458], [5.607, 4.732, 5.54], [9.042, 1.885, 11.978], [7.649, 8.38, 6.346], [3.836, 6.4, 8.314], [9.908, 4.815, 6.035], [5.872, 1.86, 5.891], [0.283, 9.891, 11.675], [5.21, 6.528, 7.463], [1.378, 7.823, 9.822], [2.654, 1.225, 12.59], [7.77, 8.082, 7.956], [6.828, 6.69, 11.677], [9.41, 6.945, 9.784], [9.162, 8.438, 5.708], [3.307, 0.58, 7.836], [8.011, 6.812, 8.938], [6.573, 0.141, 12.874], [3.362, 1.037, 14.056], [0.934, 4.253, 5.93], [9.952, 3.228, 11.895], [4.21, 3.451, 8.722], [7.287, 1.022, 9.649], [7.287, 8.193, 12.13], [1.084, 9.233, 9.005], [6.576, 9.57, 11.67], [0.987, 2.714, 5.308], [4.384, 3.596, 10.343], [1.383, 4.032, 7.459], [1.86, 5.415, 5.296], [4.829, 0.07, 7.584], [1.204, 3.103, 9.872], [7.28, 10.009, 10.259], [2.594, 0.757, 6.381], [7.766, 3.491, 6.376], [1.922, 2.644, 12.502], [0.278, 0.039, 5.501], [2.464, 6.873, 5.767], [5.01, 9.217, 11.32], [0.528, 1.597, 7.69], [0.217, 7.049, 10.744], [1.073, 1.298, 6.16], [7.271, 1.48, 17.988], [1.848, 5.486, 18.825], [8.67, 5.22, 19.704], [2.388, 8.67, 23.409], [0.918, 8.673, 22.016], [5.418, 10.461, 16.02], [8.889, 8.681, 21.808], [2.39, 1.668, 23.408], [0.552, 6.833, 17.993], [10.007, 10.388, 20.102], [0.63, 4.735, 13.99], [1.243, 10.421, 23.83], [4.615, 1.551, 18.101], [2.389, 5.166, 23.406], [10.306, 3.419, 22.293], [4.791, 3.352, 20.152], [7.643, 5.171, 23.393], [3.687, 6.918, 23.779], [5.052, 6.92, 22.303], [3.419, 1.694, 19.733], [3.686, 10.419, 23.784], [1.288, 6.579, 16.243], [9.904, 5.069, 18.129], [2.051, 1.757, 18.111], [8.889, 1.67, 21.811], [1.779, 10.306, 12.242], [0.921, 5.168, 22.01], [5.05, 10.42, 22.306], [3.534, 5.008, 19.74], [4.503, 8.86, 18.063], [7.512, 10.404, 19.872], [2.285, 10.496, 19.94], [3.635, 8.674, 21.823], [3.896, 8.172, 14.036], [9.956, 6.924, 20.126], [7.551, 3.509, 19.554], [2.269, 3.358, 19.943], [6.165, 8.671, 22.01], [5.053, 3.419, 22.303], [0.83, 3.511, 18.46], [1.644, 3.703, 16.498], [6.167, 1.668, 22.016], [10.028, 3.451, 20.19], [10.308, 6.92, 22.292], [3.417, 8.824, 19.766], [8.94, 6.923, 23.761], [6.496, 10.418, 23.828], [7.642, 8.671, 23.395], [8.893, 5.172, 21.808], [5.809, 7.013, 18.218], [1.242, 3.42, 23.83], [8.938, 10.423, 23.771], [3.639, 1.667, 21.822], [10.036, 1.797, 18.18], [6.048, 10.416, 18.374], [9.053, 5.587, 15.504], [7.644, 1.669, 23.399], [10.304, 10.423, 22.296], [3.687, 3.416, 23.779], [8.542, 8.598, 19.627], [8.643, 1.683, 19.618], [6.167, 5.171, 22.009], [6.498, 3.424, 23.824], [1.245, 6.917, 23.824], [4.513, 6.973, 20.035], [8.937, 3.422, 23.764], [4.052, 9.081, 15.902], [3.639, 5.166, 21.823], [4.817, 6.332, 14.417], [0.921, 1.671, 22.014], [6.498, 6.922, 23.823], [4.842, 10.42, 20.139], [3.091, 1.882, 16.106], [4.93, 2.827, 15.786], [7.197, 5.623, 17.483], [1.058, 3.786, 11.452], [3.517, 7.946, 11.622], [2.431, 10.166, 16.46], [0.784, 10.324, 18.27], [1.694, 5.117, 15.356], [4.741, 5.16, 18.159], [5.444, 2.814, 12.663], [1.85, 8.246, 18.732], [5.052, 7.267, 16.241], [7.496, 3.482, 16.081], [9.823, 8.588, 18.021], [7.054, 8.666, 18.089], [6.586, 5.501, 14.791], [7.355, 6.817, 19.756], [9.179, 4.641, 13.57], [6.209, 1.705, 14.295], [7.94, 5.669, 12.204], [3.306, 5.218, 14.663], [6.091, 3.323, 17.857], [3.784, 1.194, 11.43]]}, "structure_after_r2SCAN": {"cell_angstrom": [10.5, 10.5, 29.0], "elements": "O O Si O Si O Si O O O O Si O Si O O Si O O O O O O Si O O O O Si O O O Si Si Si O O Si O O Si O Si O O Si Si O O Si O Si Si O Si Si O O O O O O O O O O O Si O O Si Si O O Hf Hf O O O Hf Hf O O O O Hf Hf O Hf O Hf Hf O O O O O O O Hf Hf O O O O O O O O O Hf Hf O O O Hf Hf O O Hf O Hf O O O O Hf O Hf Hf O Hf Hf O O O O O Hf O Hf O O O Ce O O Al Ce O Ce Al O O O O O O O O O Ce Ce O O Ce O", "tags": "00001100111011010101000000110000100001011011001110101111010001100100101011122122111212212221211121221111211112211212122221222111222112221212122111111111111111111111111", "positions_angstrom": [[2.664, 7.051, 7.387], [5.564, 3.476, 7.858], [6.219, 0.589, 6.888], [2.446, 10.055, 8.798], [4.837, 2.236, 11.157], [5.86, 1.507, 10.164], [6.163, 3.412, 6.358], [1.375, 8.033, 5.354], [9.691, 0.367, 12.322], [6.713, 6.621, 9.917], [-0.061, 8.202, 11.86], [8.824, 4.387, 7.176], [5.105, 6.386, 12.135], [7.309, 4.846, 15.76], [7.292, 1.156, 8.0], [0.799, 5.649, 11.177], [5.41, 6.345, 5.864], [3.925, 7.136, 9.728], [6.736, 7.254, 5.555], [0.072, 10.071, 9.988], [0.376, 8.959, 7.606], [8.032, 5.595, 7.856], [9.531, 3.603, 8.416], [0.558, 3.048, 8.438], [3.46, 4.846, 8.437], [6.916, 9.828, 6.154], [8.065, 2.245, 13.179], [8.407, 1.64, 10.398], [0.179, 8.973, 6.007], [4.008, 6.889, 5.17], [3.392, 2.081, 8.458], [5.607, 4.732, 5.54], [8.959, 1.777, 11.9], [7.649, 8.38, 6.346], [3.836, 6.4, 8.314], [9.908, 4.815, 6.035], [5.872, 1.86, 5.891], [0.16, 9.811, 11.59], [5.21, 6.528, 7.463], [1.339, 7.859, 9.814], [2.544, 1.069, 12.43], [7.77, 8.082, 7.956], [6.632, 6.571, 11.539], [9.341, 6.916, 9.769], [9.162, 8.438, 5.708], [3.307, 0.58, 7.836], [7.961, 6.803, 8.908], [6.631, -0.008, 12.845], [3.272, 0.681, 13.846], [0.934, 4.253, 5.93], [9.811, 3.141, 11.766], [4.21, 3.451, 8.722], [7.226, 0.89, 9.618], [7.147, 8.02, 12.092], [1.061, 9.267, 8.987], [6.522, 9.443, 11.63], [0.987, 2.714, 5.308], [4.444, 3.567, 10.335], [1.383, 4.032, 7.459], [1.86, 5.415, 5.296], [4.829, 0.07, 7.584], [1.163, 3.126, 9.913], [7.238, 9.867, 10.218], [2.594, 0.757, 6.381], [7.766, 3.491, 6.376], [1.748, 2.446, 12.555], [0.278, 0.039, 5.501], [2.464, 6.873, 5.767], [4.929, 9.219, 11.344], [0.528, 1.597, 7.69], [0.163, 7.022, 10.678], [1.073, 1.298, 6.16], [6.779, 1.222, 17.565], [1.336, 5.22, 18.394], [8.155, 4.967, 19.267], [1.844, 8.391, 22.971], [0.374, 8.394, 21.577], [5.108, 10.172, 15.758], [8.345, 8.402, 21.37], [1.846, 1.39, 22.97], [0.061, 6.552, 17.502], [9.488, 10.098, 19.64], [0.487, 4.585, 13.505], [0.699, 10.143, 23.391], [4.105, 1.283, 17.7], [1.846, 4.888, 22.968], [9.762, 3.141, 21.855], [4.264, 3.087, 19.7], [7.099, 4.893, 22.955], [3.144, 6.64, 23.34], [4.508, 6.642, 21.865], [2.878, 1.41, 19.302], [3.142, 10.141, 23.346], [0.962, 6.346, 15.818], [9.421, 4.784, 17.71], [1.545, 1.503, 17.662], [8.345, 1.392, 21.373], [1.702, 10.153, 12.061], [0.377, 4.89, 21.572], [4.506, 10.142, 21.867], [3.009, 4.75, 19.31], [4.012, 8.581, 17.67], [7.002, 10.148, 19.47], [1.738, 10.218, 19.475], [3.091, 8.396, 21.385], [3.522, 7.904, 13.737], [9.443, 6.65, 19.677], [7.051, 3.226, 19.2], [1.75, 3.09, 19.52], [5.621, 8.393, 21.571], [4.51, 3.141, 21.864], [0.326, 3.235, 18.042], [1.236, 3.473, 16.075], [5.623, 1.39, 21.578], [9.523, 3.167, 19.746], [9.764, 6.642, 21.853], [2.878, 8.551, 19.339], [8.396, 6.645, 23.323], [5.953, 10.14, 23.389], [7.098, 8.393, 22.956], [8.349, 4.894, 21.37], [5.341, 6.754, 17.882], [0.698, 3.142, 23.391], [8.394, 10.145, 23.333], [3.095, 1.389, 21.384], [9.542, 1.516, 17.734], [5.56, 10.151, 17.975], [8.718, 5.469, 15.3], [7.1, 1.391, 22.96], [9.76, 10.145, 21.858], [3.143, 3.137, 23.34], [8.067, 8.344, 19.2], [8.152, 1.403, 19.184], [5.623, 4.893, 21.57], [5.954, 3.145, 23.386], [0.701, 6.639, 23.386], [3.983, 6.702, 19.622], [8.393, 3.143, 23.326], [3.681, 8.874, 15.557], [3.095, 4.888, 21.384], [4.554, 6.061, 14.137], [0.377, 1.393, 21.576], [5.955, 6.644, 23.384], [4.296, 10.143, 19.717], [2.689, 1.688, 15.731], [4.62, 2.595, 15.538], [6.785, 5.31, 17.239], [0.948, 3.776, 11.563], [3.341, 8.0, 11.495], [2.047, 9.951, 16.076], [0.288, 10.046, 17.788], [1.435, 4.89, 14.968], [4.247, 4.919, 17.743], [5.332, 2.606, 12.641], [1.336, 7.972, 18.273], [4.724, 7.058, 15.883], [7.26, 3.216, 15.781], [9.334, 8.304, 17.56], [6.578, 8.397, 17.707], [6.283, 5.214, 14.564], [6.837, 6.573, 19.408], [8.909, 4.474, 13.383], [6.148, 1.537, 14.268], [7.663, 5.447, 12.016], [3.069, 4.913, 14.36], [5.584, 3.086, 17.555], [3.62, 1.174, 11.246]]}, "run_times": ["melt and quench of 2 cells with the learned potential PET-MAD, 64 runs (167 atoms): 2,063 to 5,557 s each on 4 vCPUs (AMD EPYC, Intel Xeon).", "r²SCAN relaxation, 128 runs (167 atoms): 404 to 10,695 s each on 16 vCPUs (AMD EPYC, Intel Xeon).", "HSE06 single point, 3 runs (167 atoms): 471 to 1,102 s each on 16 vCPUs (AMD EPYC, Intel Xeon)."]}